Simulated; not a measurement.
{"formula": "BaSiN2", "space_group": "Cmce", "property": "phonon spectrum", "method": {"name": "harmonic phonons by finite displacements in r²SCAN", "program": "The DFT code for the forces and phonopy 4.13 for the interpolation, with our own scripts for the force constants and sums", "known_error": "In our tests of r²SCAN on insulators without moments, the highest optical frequency at Γ, without any longitudinal shift, was typically 1.3% from the measured one (91 crystals) and the entropy at 298 K 1.2% (62), with nine in ten within about 6 and 4%, but one soft polar mode was 30% too low."}, "notes": ["The force constants are from frozen waves at 6 distinct wavevectors, on a superlattice that is at least 11 Å across.", "The LO–TO splitting is from Born charges and ε∞ found by perturbation theory with r²SCAN.", "The sums over the modes are given whether or not the crystal survives to each temperature, and leave out anharmonicity and thermal expansion.", "An instability between the calculated wavevectors could be missed, as could a weak one to a uniform strain.", "The Debye temperature is that of a Debye spectrum with the same mean frequency, and can lie far from the usual one, which rests on the sound waves.", "The dispersion's lines are in the reciprocal axes of the conventional cell, and run from Γ up to the wave that doubles the primitive cell. A point with * is interpolated, which is least sure for the lowest branches, and can make a real mode imaginary. At ζ = 0 the longitudinal modes have their shift for that direction.", "Wavevectors q are in the reciprocal axes of the conventional cell. After ≡ comes the shortest equivalent one.", "The remaining notes are on the crystal's structure and ground state.", "The gap in r²SCAN is typically 20 to 30% too narrow, by our tests."], "values": {"has_imaginary_modes": false, "highest_frequency_cm-1": 1077, "optical_frequencies_at_gamma_cm-1": [78, 79, 96, 96, 100, 110, 116, 130, 130, 145, 145, 155, 165, 208, 226, 238, 239, 306, 310, 327, 369, 369, 399, 447, 448, 452, 476, 496, 531, 586, 644, 655, 656, 685, 693, 693, 755, 769, 777, 793, 806, 961, 962, 1025, 1077], "frequencies_at_zone_boundary_cm-1": {"q = (1, 0, 0) ≡ (0, 1, 0)": [44, 55, 66, 82, 84, 92, 92, 99, 110, 117, 130, 131, 159, 161, 161, 178, 207, 231, 241, 248, 306, 314, 330, 367, 368, 396, 434, 447, 448, 479, 496, 524, 581, 645, 645, 662, 683, 699, 702, 758, 778, 778, 813, 864, 962, 962, 1025, 1075], "q = (0, 0, 1/2)": [53, 53, 57, 57, 87, 87, 107, 107, 111, 111, 116, 116, 155, 155, 165, 165, 182, 182, 278, 278, 314, 314, 368, 368, 383, 383, 431, 431, 474, 474, 499, 499, 642, 642, 664, 664, 666, 666, 748, 748, 790, 790, 813, 813, 962, 962, 1070, 1070], "q = (1/2, 1/2, 0)": [74, 74, 78, 78, 82, 82, 92, 92, 115, 115, 131, 131, 145, 145, 195, 195, 259, 259, 321, 321, 339, 339, 360, 360, 383, 383, 423, 423, 462, 462, 542, 542, 567, 567, 655, 655, 692, 692, 740, 740, 766, 766, 791, 791, 1016, 1016, 1060, 1060], "q = (1, 0, 1/2) ≡ (0, 1, 1/2)": [74, 74, 80, 80, 92, 92, 105, 105, 107, 107, 119, 119, 148, 148, 162, 162, 196, 196, 278, 278, 312, 312, 366, 366, 380, 380, 429, 429, 472, 472, 484, 484, 638, 638, 663, 663, 666, 666, 742, 742, 784, 784, 832, 832, 962, 962, 1055, 1055], "q = (1/2, 1/2, 1/2)": [77, 77, 78, 78, 90, 90, 97, 97, 115, 115, 135, 135, 174, 174, 188, 188, 241, 241, 312, 312, 343, 343, 373, 373, 386, 386, 437, 437, 470, 470, 486, 486, 593, 593, 648, 648, 686, 686, 742, 742, 775, 775, 796, 796, 1020, 1020, 1051, 1051]}, "dispersion_cm-1": {"(ζ, 0, 0)": {"ζ = 0": [0, 0, 0, 78, 79, 96, 96, 100, 110, 116, 129, 130, 145, 155, 165, 199, 214, 226, 238, 239, 306, 310, 327, 369, 369, 399, 447, 448, 452, 476, 531, 563, 586, 644, 655, 656, 685, 693, 693, 755, 769, 777, 793, 806, 961, 1025, 1062, 1077], "ζ = 1/2*": [64, 68, 77, 79, 80, 88, 92, 105, 117, 124, 127, 128, 137, 148, 193, 198, 257, 260, 319, 323, 336, 342, 359, 362, 381, 385, 421, 426, 461, 463, 543, 543, 564, 568, 650, 661, 688, 702, 736, 741, 755, 773, 790, 794, 1017, 1017, 1049, 1070], "ζ = 1": [44, 55, 66, 82, 84, 92, 92, 99, 110, 117, 130, 131, 159, 161, 161, 178, 207, 231, 241, 248, 306, 314, 330, 367, 368, 396, 434, 447, 448, 479, 496, 524, 581, 645, 645, 662, 683, 699, 702, 758, 778, 778, 813, 864, 962, 962, 1025, 1075]}, "(0, ζ, 0)": {"ζ = 0": [0, 0, 0, 78, 79, 96, 96, 100, 110, 116, 130, 132, 145, 155, 165, 208, 218, 226, 238, 239, 306, 310, 327, 369, 371, 399, 447, 448, 452, 476, 496, 533, 586, 644, 655, 656, 685, 693, 693, 755, 777, 791, 806, 870, 961, 962, 1025, 1077], "ζ = 1/2*": [31, 32, 69, 80, 85, 86, 94, 96, 107, 109, 130, 131, 153, 158, 163, 203, 207, 228, 239, 243, 306, 311, 329, 368, 369, 397, 439, 449, 450, 478, 496, 528, 583, 645, 649, 659, 684, 696, 698, 757, 778, 784, 810, 867, 961, 962, 1025, 1076], "ζ = 1": [44, 55, 66, 82, 84, 92, 92, 99, 110, 117, 130, 131, 159, 161, 161, 178, 207, 231, 241, 248, 306, 314, 330, 367, 368, 396, 434, 447, 448, 479, 496, 524, 581, 645, 645, 662, 683, 699, 702, 758, 778, 778, 813, 864, 962, 962, 1025, 1075]}, "(0, 0, ζ)": {"ζ = 0": [0, 0, 0, 78, 79, 96, 96, 100, 110, 116, 129, 130, 145, 145, 165, 208, 213, 226, 238, 239, 306, 313, 327, 369, 369, 399, 448, 452, 476, 479, 496, 531, 586, 644, 655, 656, 685, 693, 738, 769, 777, 793, 806, 812, 961, 962, 1065, 1077], "ζ = 1/4*": [26, 27, 66, 72, 76, 91, 93, 103, 109, 112, 122, 131, 145, 152, 167, 183, 192, 204, 256, 270, 309, 329, 336, 355, 391, 391, 429, 459, 462, 487, 489, 515, 611, 651, 654, 657, 679, 683, 740, 760, 782, 799, 801, 816, 961, 962, 1066, 1075], "ζ = 1/2": [53, 53, 57, 57, 87, 87, 107, 107, 111, 111, 116, 116, 155, 155, 165, 165, 182, 182, 278, 278, 314, 314, 368, 368, 383, 383, 431, 431, 474, 474, 499, 499, 642, 642, 664, 664, 666, 666, 748, 748, 790, 790, 813, 813, 962, 962, 1070, 1070]}}, "density_of_states": {"bin_width_cm-1": 100, "percent_of_modes": [15, 18, 8, 11, 11, 5, 10, 10, 3, 2, 6]}, "mean_frequency_cm-1": 426, "mean_frequency_by_element_cm-1": {"Ba": 102, "Si": 521, "N": 540}, "debye_temperature_of_the_mean_frequency_K": 817, "widest_gap_cm-1": 91, "branch_groups": [{"branches": 44, "range_cm-1": [0, 870], "kinetic_energy_percent": {"N": 47, "Ba": 27, "Si": 26}}, {"branches": 4, "range_cm-1": [961, 1077], "kinetic_energy_percent": {"N": 83, "Si": 17}}], "zero_point_energy_meV_per_atom": 79.2, "vibrational_free_energy_meV_per_atom": {"50 K": 79, "100 K": 77, "200 K": 66, "298 K": 49, "600 K": -36, "1000 K": -202}, "vibrational_entropy_J_per_K_mol_atoms": {"50 K": 2.0, "100 K": 6.1, "200 K": 13.6, "298 K": 19.8, "600 K": 33.8, "1000 K": 45.6}, "isochoric_heat_capacity_J_per_K_mol_atoms": {"50 K": 4.0, "100 K": 8.1, "200 K": 13.7, "298 K": 17.4, "600 K": 22.2, "1000 K": 23.9}, "isochoric_specific_heat_at_298_K_J_per_g_K": 0.359, "mean_on_site_force_constant_N_per_m": {"Ba": 99, "Si": 545, "N": 304}, "rms_displacement_along_one_axis_at_298_K_Å": {"Ba": 0.085, "Si": 0.066, "N": 0.085}, "rms_displacement_along_one_axis_at_0_K_Å": {"Ba": 0.037, "Si": 0.041, "N": 0.057}, "rms_displacement_by_axis_at_298_K_Å": {"Ba": {"a": 0.083, "b": 0.089, "c": 0.083}, "Si": {"a": 0.062, "b": 0.072, "c": 0.065}, "N": {"a": 0.081, "b": 0.092, "c": 0.082}}}, "structure": {"cell": {"a": 5.612, "b": 11.447, "c": 7.594}, "sites": [["Ba", "8f", 0, 0.1639, 0.0639], ["Si", "8f", 0, 0.0487, 0.6402], ["N", "8e", 0.25, 0.4045, 0.25], ["N", "8f", 0, 0.1012, 0.4201]], "relaxed_in": "r²SCAN", "starting_structure": "a measured one from the Crystallography Open Database"}, "ground_state": {"method": "r²SCAN", "program": "dft", "energy_above_hull_meV_per_atom": 0, "magnetic_order": "none"}, "notes_on_the_results": {"notes": ["The optical frequencies at Γ are without the shift of the longitudinal modes, which takes none above the highest.", "The zone's boundary is listed only where a wave doubles the cell. The softest mode there has 72% of its kinetic energy on Ba, 14% on Si and 13% on N, and moves the atoms mostly along c."]}, "run_times": {"this_property": ["r²SCAN single point, 17 runs (16 atoms, 64 k-points): 18 to 30 s each on 4 vCPUs (AMD EPYC), summing to 6.1 min.", "r²SCAN single point, 48 runs (32 atoms, 32 k-points): 8 to 35 s each on 16 vCPUs (AMD EPYC), summing to 11 min.", "r²SCAN DFPT permittivity and Born charges with their ground state (16 atoms, 45 k-points, further k-points of its own for the field's response): 13 s on 16 vCPUs (AMD EPYC).", "phonopy, phonon spectrum and thermal properties from given force constants (16 atoms): 9 s on 4 vCPUs (Intel Xeon).", "phonopy, phonon density of states from given force constants (16 atoms): 4 s on 4 vCPUs (Intel Xeon).", "phonopy, phonon dispersion from given force constants (16 atoms): 2 s on 4 vCPUs (Intel Xeon).", "Together these used 3.5 vCPU-hours."]}}